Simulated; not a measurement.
{"formula": "In4Te3", "space_group": "Pnnm", "property": "relaxed structure and ground state", "method": {"name": "revPBE", "program": "dft", "in_general": "The crystal is relaxed with density functional theory in a plane-wave PAW code, using revPBE, a GGA functional, with spin. DFT starts from a learned potential's guess (PET-MAD or PET-OMat) where that lies near the starting structure, and from the starting structure too where the guess goes far. A few collinear magnetic orders are tried wherever a moment survives, and the relaxation keeps the starting symmetry unless such an order lowers it. All this is at 0 K, for perfectly ordered crystals, without zero-point energy, spin–orbit coupling, a Hubbard U or long-range dispersion forces.", "caveats": ["Spin–orbit coupling, which is left out, may narrow or close this gap. In our tests on 257 tellurides, pooled over methods from PBE and r²SCAN to hybrids and G₀W₀, it took 0.2 eV off the gap in the median, and up to 0.6."]}, "values": {"volume_Å3_per_atom": 35.58, "density_g_per_cm3": 5.61, "formation_energy_eV_per_atom": -0.302, "band_gap_eV": 0.15, "least_direct_gap_eV": 0.15, "magnetic_order": "none"}, "structure": {"cell": {"a": 13.238, "b": 16.583, "c": 4.539}, "sites": [["In", "4g", 0.0283, 0.1883, 0], ["In", "4g", 0.112, 0.4296, 0], ["In", "4g", 0.1467, 0.0433, 0], ["In", "4g", 0.1557, 0.7159, 0], ["Te", "4g", 0.3542, 0.4339, 0], ["Te", "4g", 0.3581, 0.1011, 0], ["Te", "4g", 0.3615, 0.7766, 0]], "relaxed_in": "revPBE", "starting_structure": "a measured one from the Crystallography Open Database", "before_relaxation": {"space_group": "Pnnm", "cell": {"a": 12.756, "b": 15.63, "c": 4.441}, "sites": [["In", "4g", 0.0248, 0.1831, 0], ["In", "4g", 0.1019, 0.4276, 0], ["In", "4g", 0.1459, 0.036, 0], ["In", "4g", 0.1551, 0.7154, 0], ["Te", "4g", 0.3519, 0.4223, 0], ["Te", "4g", 0.3605, 0.0965, 0], ["Te", "4g", 0.3626, 0.7739, 0]]}}, "measured": ["Measured at an unlisted temperature: a = 12.756 Å, b = 15.630 Å and c = 4.441 Å (Hogg and Sutherland, Acta Crystallographica B 29, 2483, 1973; COD 2106339). The relaxed volume is 12.5% larger. In the measured cell, the relaxed fractional coordinates put every atom within 0.19 Å of its measured place."], "notes_on_the_results": {"notes": ["Relaxed In₄Te₃: space group Pnnm, 28 atoms in the primitive cell, 35.58 Å³ per atom, 5.61 g/cm³", "Neighbours: In1 has 2 In at 2.87 and 2.91 Å and 2 Te at 3.07 Å [2 more Te at 3.82 Å]. In2 has 5 Te (1 at 3.21, 2 at 3.42 and 2 at 3.66 Å) [2 more Te at 4.09 Å]. In3 and In4 have 1 In at 2.87 to 2.91 Å and 3 Te at 2.90 to 2.97 Å [InTe₃, with angles of 100, 102, 103 and 106°]. Te1 has 3 In (2 at 2.91 and 1 at 3.21 Å). Te2 has 5 In (1 at 2.96, 2 at 2.97 and 2 at 3.66 Å). Te3 has 5 In (1 at 2.90, 2 at 3.07 and 2 at 3.42 Å).", "DFT ends in this structure both from the starting structure and from a learned potential's guess.", "Formation energy: −0.302 eV per atom, from tetragonal In (space group I4/mmm) and trigonal Te (space group P3_121).", "Magnetism: no moments survive from a start with parallel spins.", "Band gap (revPBE): 0.15 eV, direct, at Γ. Spin–orbit coupling, which is left out, may narrow or close this gap. In our tests on 257 tellurides, pooled over methods from PBE and r²SCAN to hybrids and G₀W₀, it took 0.2 eV off the gap in the median, and up to 0.6."]}, "run_times": {"this_calculation": ["The learned potential PET-MAD, first guess at the structure, which DFT may not use (28 atoms): 17 s on 4 vCPUs (AMD EPYC).", "revPBE single point, 4 runs (28 atoms, 12 k-points): from 11 s (light settings) to 65 s (spin-polarised) on 4 vCPUs (AMD EPYC), summing to 2.7 min.", "revPBE relaxation, 4 runs (28 atoms): from 19 s (12 k-points, 2 steps) to 68 s (24 k-points, 11 steps) on 16 vCPUs (Intel Xeon), summing to 2.2 min.", "revPBE single point with band energies (28 atoms, 24 k-points, bands at 52 k-points): 38 s on 16 vCPUs (AMD EPYC).", "revPBE single point with band energies, 2 runs (28 atoms, 24 k-points, bands at 4 k-points): 24 to 26 s each on 4 vCPUs (AMD EPYC).", "Together these used 61 vCPU-minutes."]}}